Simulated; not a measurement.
{"formula": "PbCoBr4", "space_group": "Cmcm", "property": "band gap", "method": {"name": "HSE06, without phonons or spin–orbit coupling, but for the values that name the coupling", "program": "dft", "known_error": "In our tests on 44 magnetic insulators of 3d metals, HSE06 missed the measured gap, mostly an edge of absorption, by 0.7 eV on average, and was usually too wide."}, "notes": ["Whether the gap is direct is judged in the zone of the magnetic cell, which is twice as large as the crystal's primitive cell and folds its bands.", "Excitations within a partly filled d shell can absorb light far below this gap.", "That is with the moments along c, and is only an estimate, since a magnet's band edges may be other states in the two methods.", "The remaining notes are on the crystal's structure and ground state.", "r²SCAN+U+rVV10 can choose the wrong magnetic order, or give one to a crystal that really has none."], "values": {"band_gap_eV": 3.31, "gap_type": "indirect", "least_direct_gap_eV": 3.38, "band_gap_with_spin_orbit_eV": 3.13, "sizes_of_the_largest_moments_within_atomic_spheres_μB": {"Co": 2.62}}, "structure": {"cell": {"a": 7.91, "b": 10.467, "c": 9.4}, "sites": [["Pb", "4a", 0, 0, 0], ["Co", "4c", 0, 0.3811, 0.25], ["Br", "8f", 0, 0.2849, 0.0189], ["Br", "8g", 0.2531, 0.5167, 0.25]], "relaxed_in": "r²SCAN+U+rVV10 (U = 2.3 eV on Co)", "starting_structure": "a calculated one from the Alexandria database"}, "ground_state": {"method": "r²SCAN+U+rVV10", "program": "dft", "energy_above_hull_meV_per_atom": 80, "band_gap_eV": 2.52, "band_gap_with_spin_orbit_eV": 2.33, "magnetic_order": "antiferromagnetic"}, "notes_on_the_results": {"notes": ["The gap with spin–orbit coupling is HSE06's, less the 0.18 eV that the coupling takes from the gap in r²SCAN+U+rVV10 on this structure."]}, "run_times": {"this_property": ["HSE06 single point with band energies (24 atoms, 18 k-points, bands at 9 k-points, spin-polarised): 2.0 min on 32 vCPUs (Intel Xeon)."]}}